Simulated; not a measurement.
{"guest": "Cl", "face": "Ni(100)", "about": "Cl in place of Ni, from the face inwards. That bears on whether it gathers at the face of a growing film of Ni, or is buried in it.", "method": "Plane-wave PAW DFT in VASP 6.6.1, with its usual datasets at 450 eV. rev-vdW-DF2 made the structures, from the proposals of the learned potential PET-MAD. RPBE, BEEF-vdW and r²SCAN+rVV10 are single points on those, with all lengths scaled to each one's own lattice. The face is an ideal one, in a small cell with no other defect, and energies are electronic unless they say otherwise. The slab is Ni63, 10.4 Å thick with its lowest 18 atoms held, in a cell of 0.55 nm² by 24 Å. Its k-mesh is 3×3 for structures and 5×5 for energies, which are extrapolated from a Gaussian smearing of 0.2 eV, and have a dipole correction. The slab is a ferromagnet in every run, and rev-vdW-DF2's nonlocal term has its form for spin. Against rev-vdW-DF2's, lengths are +1.8% in RPBE, +1.2% in BEEF-vdW, -0.6% in r²SCAN+rVV10. The guest is counted from HCl less ½ H2, in the gas, and the atom that it replaces from ferromagnetic solid Ni.", "search": "One Ni atom was replaced in each of 4 of its planes. At each site, PET-MAD relaxed 32 starts up to 1.5 Å off the site, and DFT the lowest one or two that stayed within 2.4 Å of it and left the other atoms on theirs. Any structure in which whole planes of the film had slid was set aside, even if lower, since these values are for the unfaulted film. The guest may be lower between the atoms, on top of the face, or where a neighbour has filled the site, none of which is sought here, and nor is any barrier.", "known_errors": ["Our check against measurements, mostly quoted ones, had only lone atoms in pure metals, with no halogen and only two on a lattice site. It added the interstitials' zero-point energies. For the deepest H's energy against the enthalpy of solution in the bulk, in 14 cases (H), rev-vdW-DF2 was off by a mean 0.11 eV (24% of their mean size), and by 21% in the changes between them, which met our mark. The first figure is 42% in RPBE, 52% in BEEF-vdW and 23% in r²SCAN+rVV10. For the face's state against the deepest, beside the enthalpy of segregation, in 15 cases (C, S, Si and H), rev-vdW-DF2 was off by a mean 0.29 eV (23% of their mean size), and by 56% in the changes between them, which missed our mark. The first figure is 25% in RPBE, 25% in BEEF-vdW and 30% in r²SCAN+rVV10. Those on a lattice site were off by 0.70 eV (50%) and 0.75 eV (79%), against measurements that we had marked beforehand as weak.", "In random samples, the differences between a case's states and tops moved by a mean 0.01 eV (1% of their mean size) and at most 0.10 eV, in 174 cases, with two more k-points each way in rev-vdW-DF2. Lone atoms' formation energies then moved by a mean 0.01 eV (1% of their mean size) and at most 0.14 eV, in 171 cases. The Bader charges' grid wasn't tested.", "Our DFT code, a second code with its own datasets, differed on the energies between states and tops by a mean 0.02 eV (1% of their mean size) and at most 0.14 eV, in 122 cases, and in r²SCAN+rVV10 by a mean 0.02 eV (1% of their mean size) and at most 0.15 eV, in 122 cases. It didn't repeat the formation energies.", "On lattice sites, a larger slab moved those differences in rev-vdW-DF2 by a mean 0.11 eV (13% of their mean size) and at most 0.53 eV, in 18 cases, and the formation energies by a mean 0.09 eV (5% of their mean size) and at most 0.59 eV, in 20 cases.", "Between the atoms, a larger slab moved those differences in rev-vdW-DF2 by a mean 0.08 eV (4% of their mean size) and at most 0.37 eV, in 9 cases, and the formation energies by a mean 0.05 eV (4% of their mean size) and at most 0.20 eV, in 9 cases.", "With three times the starts, on the same potential, 1 of 119 states and 1 of 15 tops were new or over 0.05 eV lower."], "sites": [{"site_under_the_outermost_atoms_Å": 0.0, "outcome": "No minimum was found with the guest on that site. DFT's starts ended 2 with the guest over 2.4 Å from the site."}, {"site_under_the_outermost_atoms_Å": 1.7, "outcome": "No minimum was found with the guest on that site. DFT's starts ended 2 with the guest over 2.4 Å from the site."}, {"site_under_the_outermost_atoms_Å": 3.4, "the_guest_lies": "in the site", "formation_energy_eV": {"rev-vdW-DF2": 2.81, "RPBE": 3.41, "BEEF-vdW": 3.05, "r²SCAN+rVV10": 3.16, "range": "0.60 eV, 19% of their mean size", "signs": "agree"}, "energy_over_that_at_5.2_Å_eV": {"rev-vdW-DF2": 0.0, "RPBE": 0.0, "BEEF-vdW": 0.01, "r²SCAN+rVV10": -0.06, "range": "0.07 eV, of values near zero", "signs": "too near zero to tell"}, "in_rev-vdW-DF2": {"move_off_the_site_Å": 0.29, "height_over_the_clean_face's_outermost_atoms_Å": -3.74, "nearest_neighbours_Å": {"Ni": [2.32, 2.33, 2.33, 2.34, 2.52, 2.52, 2.54, 2.54, 2.79, 2.8, 2.8, 2.81]}, "bader_charge_e": -0.49, "largest_move_of_a_film_atom_Å": 0.12, "change_of_the_cell's_moment_μB": -1.1, "it_and_its_neighbours_Å": "Cl 0.00 0.00 -3.74; Ni -1.26 -1.26 -5.22; Ni 1.28 -1.26 -5.22; Ni -1.26 1.28 -5.22; Ni 1.28 1.28 -5.22; Ni -2.50 0.01 -3.38; Ni 0.01 -2.50 -3.38; Ni 0.01 2.51 -3.38; Ni 2.51 0.01 -3.38; Ni -1.24 -1.25 -1.57; Ni -1.24 1.26 -1.57; Ni 1.26 -1.25 -1.57; Ni 1.26 1.26 -1.57"}}, {"site_under_the_outermost_atoms_Å": 5.2, "the_guest_lies": "in the site", "formation_energy_eV": {"rev-vdW-DF2": 2.81, "RPBE": 3.4, "BEEF-vdW": 3.04, "r²SCAN+rVV10": 3.22, "range": "0.59 eV, 19% of their mean size", "signs": "agree"}, "in_rev-vdW-DF2": {"move_off_the_site_Å": 0.37, "height_over_the_clean_face's_outermost_atoms_Å": -5.13, "nearest_neighbours_Å": {"Ni": [2.28, 2.29, 2.31, 2.33, 2.55, 2.56, 2.58, 2.58, 2.76, 2.76, 2.78]}, "bader_charge_e": -0.48, "largest_move_of_a_film_atom_Å": 0.14, "change_of_the_cell's_moment_μB": -1.0, "it_and_its_neighbours_Å": "Cl 0.00 0.00 -5.13; Ni -0.26 -2.27 -5.16; Ni 2.27 0.26 -5.16; Ni 1.02 -1.01 -3.33; Ni 1.01 -1.01 -6.98; Ni -1.52 -0.99 -3.35; Ni 1.00 1.53 -3.35; Ni -1.52 -0.99 -6.96; Ni 0.99 1.53 -6.96; Ni -2.75 0.27 -5.16; Ni -0.26 2.75 -5.16; Ni -1.51 1.52 -3.36"}}], "run_times": ["rev-vdW-DF2 single points on a crystal at several volumes in VASP (1 atoms): 356 s on 16 vCPUs (AMD EPYC).", "RPBE single points on a crystal at several volumes in VASP (1 atoms): 41 s on 16 vCPUs (AMD EPYC).", "BEEF-vdW single points on a crystal at several volumes in VASP (1 atoms): 380 s on 16 vCPUs (AMD EPYC).", "r²SCAN+rVV10 single points on a crystal at several volumes in VASP (1 atoms): 106 s on 16 vCPUs (AMD EPYC).", "a search with the learned potential PET-MAD, 5 runs (63 atoms): 51 to 125 s each on 16 vCPUs (AMD EPYC, Intel Xeon).", "rev-vdW-DF2 relaxation of a slab in VASP, with the learned potential PET-MAD choosing the steps, 8 runs (63 atoms): 2,730 to 9,144 s each on 16 vCPUs (AMD EPYC, Intel Xeon).", "rev-vdW-DF2 single point on a slab in VASP, with Bader's charges by critic2, 3 runs (63 atoms): 1,826 to 3,420 s each on 16 vCPUs (AMD EPYC, Intel Xeon).", "RPBE, BEEF-vdW and r²SCAN+rVV10 single points on a slab in VASP, 3 runs (63 atoms): 8,919 to 15,541 s each on 16 vCPUs (AMD EPYC, Intel Xeon).", "rev-vdW-DF2 relaxation of a molecule, and its single points in four functionals, in VASP, 2 runs (2 atoms): 132 to 182 s each on 16 vCPUs (AMD EPYC)."]}